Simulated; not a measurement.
{"formula": "Ba2CaF6", "space_group": "Immm", "property": "point defect", "of": {"defect": "K on Ba's site"}, "method": {"name": "r²SCAN supercell at one k-point, searched from several starting structures in PBEsol, corrected for its size, and set against HSE06's band edges", "program": "VASP 6.6.1, with our DFT code for the band edges and the permittivity, and pydefect 0.10.1 for the correction", "known_error": "Twenty-four acceptors' levels were 0.26 eV from measured ones on average, and mostly too deep; formation energies were 0.5 eV off for Schottky and Frenkel pairs, nearly all in halides, and a like calculation of neutral oxygen vacancies was 0.8 eV off."}, "notes": ["Charges from +1 to −1 were calculated, in a supercell of 72 atoms whose images lie 10.3 Å apart. There, at one mean-value k-point, away from Γ, VASP relaxed ten defect structures with PBEsol, and then, with r²SCAN, the best at each charge that the defect held. A relaxation stops, often at its first step in the second functional, once it is predicted to gain under 4 meV more in the first or 8 meV in the second, and that gain is counted. One that runs out of steps may have up to 50 meV left. The size correction (after Kumagai and Oba) uses a static permittivity of 7.6 to 11.1 by axis.", "This K has no valence electron left to give once the defect's charge is −1, so at +1 the further holes are on the host's atoms. Only the nearest neighbours are listed, so longer bonds may be left out. HSE06 often makes so wide a gap too narrow, by a few tenths of an eV or, in the widest, by over 2 eV, so levels may lie further from one edge or both than is given, and one just inside the true gap may be missed. The edges' error also passes into the formation energies of charged states, and of those with a shallow or localised carrier.", "The remaining notes are on the crystal's structure and ground state.", "The gap of a halide in r²SCAN is typically 25 to 35% too narrow, by our tests."], "caution": "Some of these results are doubtful; see the notes after them.", "values": {"host_band_gap_eV": 8.66, "stable_charges": [0, -1], "further_charges_may_be_stable": true, "transition_levels": [{"charges": "0/-1", "above_valence_band_eV": 1.54, "below_conduction_band_eV": 7.11}], "formation_energy_with_fermi_level_at_valence_band_top_eV": {"0": 0.95, "-1": 2.5}, "formation_energy_with_fermi_level_in_mid_gap_eV": -1.83, "growth_for_these_energies": {"favours_the_defect": "most", "chemical_potentials_from_elements_at_0_K_eV": {"K": -4.77, "Ba": -10.37}, "in_equilibrium_with": ["the phases into which the crystal would decompose, in its place", "F₂ gas at 1000 K and 1 bar", "solid BaF₂ from the Materials Project", "solid KF from the Materials Project"]}, "unpaired_electrons": {"0": 1, "-1": 0}, "capture_of_a_carrier": {"charge_before": 0, "captures": "electron", "zero_phonon_line_eV": 7.11, "relaxation_energy_eV": 2.71, "mean_phonon_energy_meV": 56, "huang_rhys_factor": 48.4, "classical_barrier_to_nonradiative_capture_eV": 1.79, "emission_peak_if_radiative_eV": 4.4, "emission_width_at_300_K_eV": 1.03}}, "structure": {"cell": {"a": 4.219, "b": 5.993, "c": 12.493}, "sites": [["Ba", "4i", 0, 0, 0.3368], ["Ca", "2a", 0, 0, 0], ["F", "4h", 0, 0.278, 0.5], ["F", "8l", 0, 0.2347, 0.1536]], "relaxed_in": "r²SCAN", "starting_structure": "a calculated one from the Alexandria database"}, "ground_state": {"method": "r²SCAN", "program": "our DFT code", "energy_above_hull_meV_per_atom": 43, "magnetic_order": "none"}, "notes_on_the_results": {"notes": ["Aligned by the mean electrostatic potential, HSE06's valence-band top lies 1.02 eV below r²SCAN's, and its conduction-band bottom 0.39 eV above r²SCAN's, whose gap is 7.25 eV with the supercell's settings. Unless it is said below, a deep level stays put while those edges move, so its depth changes by that edge's shift.", "At a charge of −1, it has 8 F at 2.70 to 2.78 Å, where Ba had 8 F at 2.63 to 2.69 Å. At a charge of 0, with one unpaired electron and 97% of the atoms' spin on two F, it has 8 F at 2.68 to 3.03 Å, where Ba had 8 F at 2.63 to 2.69 Å. At a charge of +1, it has 8 F at 2.60 to 3.12 Å, where Ba had 8 F at 2.63 to 2.69 Å, and 2 F atoms have moved 1.0 to 1.1 Å off their sites, and two F have formed a bond of 1.64 Å.", "These energies put the crystal 43 meV per atom above its competing phases of other formulas, so it is taken as level with them, which narrows the chemical potentials' range or fixes them.", "At a charge of 0 the defect can capture an electron from the conduction-band bottom, which frees 7.11 eV. The atoms then move, by 4.1 amu^½ Å in mass-weighted distance, and give 2.71 eV to phonons, so the emission peaks at 4.40 eV. Of that relaxation, 0.46 eV is the correction for the cell's size, mostly for the ions' polarisation beyond it. The motion and its forces are only those within the cell. By the forces that set off that motion, the phonons' mean energy is 56 meV, and so the Huang–Rhys factor is 48. That makes the band 0.92 eV wide at half its height in the cold, and 1.03 eV at 300 K. The two states' parabolas cross 1.8 eV up, which is the classical barrier to capture without light. Any error in HSE06's gap passes into these energies. Stiff modes rule the phonons' mean energy, so the Huang–Rhys factor is a lower bound. The electron is taken from its band's edge, though by this method it first traps itself in this crystal, by perhaps 0.68 eV, which would lower the zero-phonon line by as much. In our tests in GaN, this method's emission peaks were 0.15 to 0.9 eV too low.", "At a charge of +1, but for the move of the valence-band top to HSE06's, holes are bound hardly more deeply than in the perfect crystal, if at all, and may lie on the host. So that charge isn't counted. Whether a charge more positive than 0 is stable isn't known, since that turns on an energy that this method can't give.", "These numbers aren't settled, and are only for information. With the Fermi level at the valence-band top, the formation energy came out at 0.44 eV at a charge of +1. Counted from the valence-band top, the runs put the level (+1/0) at 0.51 eV.", "F₂ is taken as no richer than at 1000 K and 1 bar, and all else is at 0 K. With the Fermi level less than 6.16 eV below the conduction-band bottom its energy is below zero, so it would form until it had pushed the Fermi level back."]}, "run_times": {"this_property": ["Our DFT code, r²SCAN single point (9 atoms, 64 k-points): 6 s on 4 vCPUs (Intel Xeon).", "Our DFT code, HSE06 single point with band energies (9 atoms, 48 k-points, bands at 5 k-points): 29 s on 16 vCPUs (AMD EPYC).", "Our DFT code, r²SCAN single point with band energies (9 atoms, 135 k-points, bands at 4 k-points): 9 s on 4 vCPUs (Intel Xeon).", "Our DFT code, r²SCAN DFPT Γ-point phonons, permittivity and Born charges with their ground state (9 atoms, 64 k-points, further k-points of its own for the field's response): 17 s on 16 vCPUs (AMD EPYC).", "pydefect, finite-size charge corrections, 11 runs: 2 to 3 s each on 4 vCPUs, summing to 23 s.", "Its runs, timed or not, include those on the perfect crystal, and any on an element, but not those behind its hull of competing phases."]}}